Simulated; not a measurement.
{"formula": "Hg2InAlCl4", "space_group": "Cm", "property": "relaxed structure and formation energy", "method": {"name": "r²SCAN+rVV10", "program": "our DFT code"}, "notes": ["The values with spin–orbit coupling rest on a further run, with no atom moved. All the others leave it out. In our tests on six compounds, our DFT code and VASP differed by 0.01 eV per atom on average in the coupling's effect on the formation energy.", "The hull is built from a list of measured and predicted phases of these elements, in the same method. Most of those were relaxed by a learned potential and then loosely by DFT, which in a few left the potential's cell as it was.", "A label such as Cl1 counts that element's sites, in the structure's order.", "Our list of phases has no other structure of this formula, so none was compared.", "With spin–orbit coupling a gap in r²SCAN+rVV10 is usually too narrow, so it needn't be nearer the real one than the gap without."], "caution": "Some of these results are doubtful; see the notes after them.", "structure": {"cell": {"a": 5.962, "b": 12.504, "c": 6.323, "beta": 97.09}, "sites": [["Hg", "4b", 0, 0.2267, 0], ["In", "2a", 0.0304, 0, 0.1781], ["Al", "2a", 0.5447, 0, 0.6496], ["Cl", "2a", 0.4909, 0, 0.9831], ["Cl", "2a", 0.906, 0, 0.6501], ["Cl", "4b", 0.4038, 0.1412, 0.4962]], "relaxed_in": "r²SCAN+rVV10", "before_relaxation": {"source": "a calculated one from the Alexandria database", "space_group": "P1", "cell": {"a": 6.398, "b": 7.066, "c": 7.091, "alpha": 72.74, "beta": 64.77, "gamma": 83.79}, "sites": [["Hg", "1a", 0, 0, 0], ["Hg", "1a", 0.4198, 0.9933, 0.1744], ["In", "1a", 0.3427, 0.2432, 0.522], ["Al", "1a", 0.6724, 0.6272, 0.7123], ["Cl", "1a", 0.329, 0.5776, 0.7461], ["Cl", "1a", 0.6933, 0.5127, 0.0207], ["Cl", "1a", 0.7497, 0.9429, 0.5948], ["Cl", "1a", 0.9131, 0.484, 0.4744]]}}, "values": {"formation_energy_eV_per_atom": -1.149, "energy_above_hull_meV_per_atom": 59, "cohesive_energy_eV_per_atom": 2.79, "band_gap_eV": 0.95, "gap_is_direct": false, "least_direct_gap_eV": 1.13, "density_g_per_cm3": 4.86, "volume_Å3_per_atom": 29.24, "magnetic_order": "none", "formation_energy_with_spin_orbit_eV_per_atom": -1.133, "band_gap_with_spin_orbit_eV": 0.76, "least_direct_gap_with_spin_orbit_eV": 0.91, "dimensions_of_bonding": 3, "is_polar": true, "nearest_neighbours_Å": {"Al–Cl": 2.14, "Hg–Hg": 3.04, "Hg–In": 3.05}, "neighbours": {"Hg": "2 Hg at 3.04 Å and 1 In at 3.05 Å", "In": "2 Hg at 3.05 Å and 6 Cl at 3.15 to 3.33 Å", "Al": "4 Cl (2 at 2.14, 1 at 2.15 and 1 at 2.17 Å) [AlCl₄ tetrahedron, angles 105 to 112°]", "Cl1": "1 Al at 2.17 Å and 2 In at 3.15 and 3.30 Å", "Cl2": "1 Al at 2.15 Å and 2 In at 3.16 and 3.33 Å", "Cl3": "1 Al at 2.14 Å and 1 In at 3.32 Å (Al–Cl–In 92°)"}, "lowest_mixture_of_other_formulas": [{"formula": "InAlCl4", "space_group": "P2_1/c", "share_of_atoms": 0.75, "formation_energy_eV_per_atom": -1.61, "structure_is_by_analogy": true}, {"formula": "Hg", "share_of_atoms": 0.25}], "energy_above_that_mixture_meV_per_atom": 59}, "notes_on_the_results": {"notes": ["DFT reaches this structure both by itself and after a learned potential has taken the relaxation's first steps. No distortion of lower symmetry was looked for, except any that an order of spins or orbitals brings, so the crystal may be unstable against one.", "The crystal's relaxation began in space group P1 with 8 atoms in the primitive cell, and ended within 0.03 Å of the higher symmetry of space group Cm.", "Through its 6 Cl, In shares edges with 2 Al, and corners with 4 In (In–Cl–In 135 to 154°) and 2 Al. Through its 4 Cl, Al shares edges with 2 In, and corners with 2 In. That count leaves out Hg.", "The formation energy is relative to solid Hg, fcc In, fcc Al and Cl₂ molecules.", "No moments survive from a start with parallel spins.", "The band gap is indirect, from the zone-boundary point k = (0, 1, 0.5) to a point near k = (0.14, 0.6, −0.5). At their nearest, the two edges' k-points lie 0.25 Å⁻¹ apart. The least direct gap lies at the zone-boundary point k = (0, 1, 0.5). Here k is in the reciprocal axes of the conventional cell.", "At its size, the gap in r²SCAN+rVV10 is typically 20 to 40% too narrow, by our tests, and can be under half the real one."], "on_the_method": {"known_error": "On compounds with a large volume per atom in our tests, it missed measured formation enthalpies by 0.06 eV per atom and volumes by 1.7% on average. Its competing phases and elements may have used any of our builds. Put on one zero, their energies agreed within 0.13 meV per atom in nine of ten, but about one magnetic run in fifty ended in another state."}}, "run_times": {"relaxation_and_ground_state": ["The learned potential PET-MAD, first guess at the structure, which DFT may not use (8 atoms): 11 s on 4 vCPUs (Intel Xeon).", "Our DFT code, r²SCAN+rVV10 single point, 2 runs (8 atoms): 11 s (48 k-points, spin-polarised) and 14 s (36 k-points) on 4 vCPUs.", "Our DFT code, r²SCAN+rVV10 single point (8 atoms, 48 k-points, spin-polarised): 15 s on 16 vCPUs (Intel Xeon).", "Our DFT code, r²SCAN+rVV10 relaxation, 6 runs (8 atoms): from 3 s (36 k-points, 2 steps) to 73 s (180 k-points, 10 steps) on 16 vCPUs, summing to 2.4 min.", "Our DFT code, r²SCAN+rVV10 single point with band energies, 2 runs (8 atoms, 48 k-points): 9 s (bands at 75 k-points) and 12 s (bands at 156 k-points) on 16 vCPUs (Intel Xeon).", "Our DFT code, r²SCAN+rVV10 single point with band energies (8 atoms, 48 k-points, bands at 15 k-points): 15 s on 4 vCPUs (Intel Xeon).", "Our DFT code, r²SCAN+rVV10+SOC single point with band energies, 2 runs (8 atoms, 36 k-points): 7 s (bands at 13 k-points) and 25 s (with a search for the band edges over many further k-points) on 16 vCPUs.", "Together these used 59 vCPU-minutes."]}}